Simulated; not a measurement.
{"formula": "Zn5Te4S", "space_group": "Imm2", "property": "point defect", "of": {"defect": "Eu on Zn's site", "site": ["Zn", "2a", 0, 0, 0]}, "method": {"name": "HSE06 supercell at one k-point, with the atoms held where r²SCAN+rVV10 left them after a search in PBEsol, and corrected for its size", "program": "VASP 6.6.1, with our DFT code for the band gap and the permittivities, and pydefect 0.10.1 for the correction", "known_error": "Levels of a 4f shell weren't checked against measurement, but in r²SCAN Eu's lay 1.1 and 2.9 eV nearer the valence band, in two crystals, than an empirical model of spectra puts them."}, "notes": ["Charges from +3 to −1 were calculated, in a supercell of 50 atoms whose images lie 10.3 Å apart. There, at one mean-value k-point, away from Γ, VASP relaxed 20 defect structures with PBEsol, and then, with r²SCAN+rVV10, the best at each charge that the defect held. A relaxation stops, often at its first step in the second functional, once it is predicted to gain under 4 meV more in the first or 8 meV in the second, and that gain is counted. One that runs out of steps may have up to 50 meV left. The size correction (after Kumagai and Oba) uses a static permittivity of 10.1 to 10.5 by axis. Of three sites it is on the one that is lowest at a charge of +1, by 0.94 and 1.34 eV in PBEsol. Its other charges were started only there, and on another site its levels may differ.", "VASP then ran HSE06 on one of the defect's structures and on the perfect cell, with the atoms held. Those are the states that were stable in r²SCAN or might become so, with any other spin that lay lowest in PBEsol but that neither of the two could hold, and the hybrid hasn't tested any other charge. The valence-band top is the perfect cell's highest level, moved by r²SCAN's step from its k-point to the true top, and the gap of 2.0 eV is HSE06's by our DFT code. These values leave out spin–orbit coupling, which narrows the ground state's gap by 0.16 eV.", "Where Eu has a partly filled d or f shell, its levels are less sure, since its structures and spins come from semilocal functionals, and a hybrid too can misplace such a shell. Spin–orbit coupling is left out, though it is strong in the f shell of Eu.", "Each charge's spin was set by Hund's rule. Only the nearest neighbours are listed, so longer bonds may be left out.", "The remaining notes are on the crystal's structure and ground state.", "The gap in r²SCAN+rVV10 is typically 20 to 30% too narrow, by our tests.", "With spin–orbit coupling a gap in r²SCAN+rVV10 is usually too narrow, so it needn't be nearer the real one than the gap without."], "structure": {"cell": {"a": 4.204, "b": 21.059, "c": 5.909}, "sites": [["Zn", "2a", 0, 0, 0], ["Zn", "4d", 0, 0.2007, 0.0522], ["Zn", "4d", 0, 0.4113, 0.0535], ["Te", "4d", 0, 0.0953, 0.2894], ["Te", "4d", 0, 0.3048, 0.2916], ["S", "2b", 0, 0.5, 0.2928]], "relaxed_in": "r²SCAN+rVV10", "starting_structure": "a calculated one, made by putting other elements into a structure from the Materials Project or the Crystallography Open Database and relaxing it with the learned potential PET-OMat"}, "values": {"host_band_gap_eV": 1.97, "stable_charges": [0], "transition_levels": []}, "ground_state": {"method": "r²SCAN+rVV10", "program": "our DFT code", "energy_above_hull_meV_per_atom": 30, "magnetic_order": "none"}, "notes_on_the_results": {"notes": ["The defect is neutral at every Fermi level, with no level found in the gap. No positive state was found to be stable in the gap. No negative state was found to be stable in the gap.", "Counting from the valence-band top, the study from r²SCAN+rVV10's energies, in the same gap, has no level in the gap.", "At a charge of 0, with seven unpaired electrons and 99% of the atoms' spin on one Eu, it has 2 S at 2.76 Å and 2 Te at 3.10 to 3.17 Å, where Zn had 2 S at 2.43 Å and 2 Te at 2.64 Å, and lies 0.7 Å off the site."]}, "run_times": {"this_property": ["Our DFT code, r²SCAN single point, 2 runs (10 atoms): 11 s (40 k-points) and 23 s (200 k-points) on 4 vCPUs (AMD EPYC).", "Our DFT code, r²SCAN single point with band energies, 3 runs (10 atoms): from 10 s (40 k-points, bands at 8 k-points) to 23 s (40 k-points, bands at 60 k-points) on 4 vCPUs, summing to 46 s.", "Our DFT code, HSE06 single point with band energies (10 atoms, 48 k-points, bands at 1 k-point): 91 s on 16 vCPUs (AMD EPYC).", "Our DFT code, r²SCAN DFPT Γ-point phonons, permittivity and Born charges with their ground state (10 atoms, 64 k-points, 432-point k-mesh for the density and further k-points of its own for the field's response): 7.2 min on 4 vCPUs (Intel Xeon Platinum 8488C).", "pydefect, finite-size charge corrections, 19 runs: 2 to 3 s each on 4 vCPUs (AMD EPYC), summing to 39 s.", "Its runs, timed or not, include those on the perfect crystal, and the semilocal search for the defect's structures."]}}